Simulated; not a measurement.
{"formula": "GdPdHg", "space_group": "P-62m", "property": "plasma frequency and Fermi velocity", "method": {"name": "r²SCAN", "program": "The DFT code and BoltzTraP2 26.3.1", "known_error": "In our tests on 28 metals, its plasma frequencies missed the measured ones by 13% in the median and were mostly too high, most of all in the magnets Fe and FeSn, at 1.7 and 2.6 times the measured."}, "notes": ["BoltzTraP2 interpolated the bands from 594 irreducible k-points. The sums over the Fermi surface are at 300 K, without spin–orbit coupling. The plasma frequency is Drude's, unscreened. All electrons are taken to have one mean free path λ, which isn't calculated. Correlations that make electrons heavier are left out.", "These are the figures of the magnetic order that is given, and can change much with that order.", "The remaining notes are on the crystal's structure and ground state.", "r²SCAN can choose the wrong magnetic order in a metal."], "values": {"plasma_frequency_eV": 3.58, "rms_fermi_velocity_1e5_m_per_s": 4.14, "resistivity_times_mean_free_path_1e-16_ohm_m2": 17.2, "lowest_plasma_frequency_eV": 3.36, "highest_plasma_frequency_eV": 3.98, "resistivity_times_mean_free_path_along_best_axis_1e-16_ohm_m2": 14.1, "resistivity_times_mean_free_path_along_worst_axis_1e-16_ohm_m2": 19.4, "spin_polarisation_of_current_percent": 19}, "structure": {"cell": {"a": 7.707, "c": 3.82}, "sites": [["Gd", "3f", 0.3971, 0, 0], ["Pd", "1a", 0, 0, 0], ["Pd", "2d", "1/3", "2/3", 0.5], ["Hg", "3g", 0.732, 0, 0.5]], "relaxed_in": "r²SCAN", "starting_structure": "a calculated one from the Open Quantum Materials Database"}, "ground_state": {"method": "r²SCAN", "program": "dft", "energy_above_hull_meV_per_atom": 0, "magnetic_order": "ferromagnetic"}, "notes_on_the_results": {"notes": ["The plasma frequency is 3.36 eV in the ab plane and 3.98 along c, with a root mean square of 3.58.", "The resistivity times λ is 19.4 × 10⁻¹⁶ Ω m² in the ab plane and 14.1 along c, with a harmonic mean of 17.2.", "The mean plasma frequency is 2.76 eV for the majority spin and 2.28 eV for the minority spin, which add in squares. In these sums the two spins have 0.34 and 0.28 states per eV and atom, with root-mean-square velocities of 4.32 and 3.93 × 10⁵ m/s. With one relaxation time, the current's spin polarisation is 19%, in favour of the majority spin."]}, "run_times": {"this_property": ["r²SCAN single point with band energies, 8 runs (9 atoms, 1,024 k-points, spin-polarised): from 41 s (bands at 49 k-points) to 92 s (bands at 320 k-points) on 16 vCPUs (AMD EPYC), summing to 9.1 min.", "BoltzTraP2, band interpolation and Boltzmann transport, 4 runs (9 atoms, 12 bands): from 6 s (49 irreducible k-points) to 9 s (594 irreducible k-points) on 4 vCPUs (Intel Xeon), summing to 31 s.", "Together these used 2.4 vCPU-hours."]}}